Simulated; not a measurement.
{"formula": "BaIrF6", "space_group": "R-3", "property": "orbital make-up of the electronic states", "method": {"name": "r²SCAN, with Löwdin's projections of the states", "program": "our DFT code", "known_error": "In our tests on 61 crystals, our DFT code and VASP agreed within 0.05 eV on a centre and 1 point on a share nine times in ten, but another choice of orbitals often changes a share by 10 to 60% of itself, and typically moves a centre by 0.1 eV, or by 0.3 for an early metal's d and 0.7 for a metal's p."}, "notes": ["Our DFT code projects the states on free atoms' orbitals, made orthogonal by Löwdin's method, and our own script averages over energy, so counts and shares are approximate.", "A shell's centre is the mean energy of the middle 80% of its filled states, over all its element's atoms, and its marks are the means around their 10% and 90% points. Its count includes its share of the bonds, so a formally empty shell has one too.", "What a shell has below the lowest energy that is counted, as in the 2s bands of N, O and F, is left out, so its count can be short.", "Energies are from the valence-band top, and states are counted down to −12 eV, or −17 for Ba 5p. A shell may have gaps between its marks, so its centre is a mean and needn't be a level. Weight in a distant band can pull a mark far out, and the centre too.", "The shares of the highest filled and the lowest empty state are means over any states that are degenerate with them. Those within 0.3 eV can differ, since a flatter band nearby can outweigh that state.", "The rest of the states lies in shells that aren't named, such as most elements' outer s, or in no orbital, as between the atoms. Most metals' empty p shells aren't projected on, so their neighbours' counts and shares take in part of that weight.", "The empty d shell of Ba is projected on for the shares, and not for the counts.", "The d shell of Ba is wide enough to take in part of the neighbours' states, so its weight in the filled states can be too high.", "These states are calculated without spin–orbit coupling, which would split Ba 5p and Ir 5d.", "The remaining notes are on the crystal's structure and ground state.", "A crystal with this formula and space group has been made, but this one began from another, predicted structure, and needn't have the same arrangement of atoms.", "With spin–orbit coupling a gap in r²SCAN is usually too narrow, so it needn't be nearer the real one than the gap without.", "The magnetic orders were compared without spin–orbit coupling, which is strong on Ir, and can change which is lowest.", "r²SCAN can choose the wrong magnetic order, or give one to a crystal that really has none."], "caution": "The crystal's structure or ground state is in some doubt; see the notes after the results.", "values": {"filled_shells": {"Ba 5p": {"electrons_per_atom": 6.0, "centre_eV": -11.47, "lower_mark_eV": -11.5, "upper_mark_eV": -10.5}, "Ir 5d": {"electrons_per_atom": 6.4, "centre_eV": -3.31, "lower_mark_eV": -7.0, "upper_mark_eV": -0.1}, "F 2p": {"electrons_per_atom": 5.6, "centre_eV": -4.56, "lower_mark_eV": -6.7, "upper_mark_eV": -3.0}}, "shares_within_0.3_eV_of_the_valence_band_top_percent": {"Ir 5d": 68, "F 2p": 30, "Ba 5d": 1, "the rest": 1}, "shares_within_0.3_eV_of_the_conduction_band_bottom_percent": {"Ir 5d": 71, "F 2p": 27, "Ba 5d": 1, "the rest": 1}, "shares_of_the_highest_filled_state_percent": {"Ir 5d": 66, "F 2p": 33, "the rest": 1}, "shares_of_the_lowest_empty_state_percent": {"Ir 5d": 74, "F 2p": 22, "Ba 5d": 2, "the rest": 1}, "other_spins_edge_below_the_valence_band_top_eV": 0.29, "other_spins_edge_above_the_conduction_band_bottom_eV": 2.73, "top_and_bottom_have_opposite_spins": false}, "structure": {"cell": {"a": 5.422, "c": 15.48}, "sites": [["Ba", "3a", 0, 0, 0], ["Ir", "3b", 0, 0, 0.5], ["F", "18f", 0.0168, 0.4225, 0.0917]], "relaxed_in": "r²SCAN", "starting_structure": "a calculated one from the Alexandria database"}, "ground_state": {"method": "r²SCAN", "program": "our DFT code", "energy_above_hull_meV_per_atom": 68, "magnetic_order": "ferromagnetic", "kind_of_order_is_decided_in_this_method": false}, "notes_on_the_results": {"notes": ["The highest energy at which Ba 5p holds most of the states is −11.40 eV, and the next band begins 4.10 eV above that.", "The remaining notes are on the crystal's structure and ground state.", "The crystal lies 68 meV per atom above another structure of this formula, a measured one (COD 2016268) in space group R-3 too but with its atoms arranged differently.", "The magnetic order is undecided, since the lowest states are too close to rank with confidence.", "The gap depends on the order: in r²SCAN and on the same k-points, another state, with opposed spins and no net moment, has a gap that is 0.12 eV wider.", "Without a U, the gap in r²SCAN of a compound with moments on an open d shell can be several times too narrow.", "Spin–orbit coupling takes the ground state's largest spin moment from 0.52 to 0.32 μB."]}, "run_times": {"this_property": ["Our DFT code, r²SCAN single point with density of states, 2 runs (8 atoms, 7×7×7 k-mesh, 13×13×13 k-mesh for the density of states, spin-polarised): 28 to 31 s each on 16 vCPUs (AMD EPYC).", "Of these, the runs added for the analysis of the shells (methods run: r²SCAN) used 8.3 vCPU-minutes.", "Of these, the runs added for the analysis of the band edges (methods run: r²SCAN) used 7.5 vCPU-minutes.", "A calculation may also rest on runs that weren't added for it."]}}